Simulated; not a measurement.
{"formula": "NbNiAl", "space_group": "Imma", "property": "Bader charges", "method": {"name": "r²SCAN, with Bader's analysis of the density", "program": "our DFT code", "known_error": "In our tests on over 100 crystals, our DFT code's and VASP's mean charges of an element differed by 0.01 e in the median, and by about 0.3 e at most, in perchlorates, where our DFT code's match a calculation with all the electrons."}, "notes": ["A Bader charge is not an oxidation state: in a salt it's usually smaller, and in an alloy it also counts how the atoms share the space.", "Our own script averages the atoms' charges, and gives any maximum of the density on a bond between two like atoms of a non-metal or metalloid to those atoms.", "Electrons between the atoms, as in an electride, count as an atom's unless the density has a maximum there."], "caution": "The crystal's structure or ground state is in some doubt; see the notes after the results.", "structure": {"cell": {"a": 4.885, "b": 5.025, "c": 6.84}, "sites": [["Nb", "4e", 0, 0.25, 0.6247], ["Ni", "4c", 0.25, 0.25, 0.25], ["Al", "4a", 0, 0, 0]], "relaxed_in": "r²SCAN", "starting_structure": "a calculated one from the Alexandria database"}, "values": {"mean_charges_e": {"Nb": 0.68, "Ni": -1.68, "Al": 1.0}, "mean_basin_volumes_Å3": {"Nb": 15.9, "Ni": 17.0, "Al": 9.1}}, "ground_state": {"method": "r²SCAN", "program": "our DFT code", "energy_above_hull_meV_per_atom": 0, "magnetic_order": "antiferromagnetic"}, "notes_on_the_results": {"notes": ["The remaining notes are on the crystal's structure and ground state.", "DFT often gives a metal weak moments that the real one lacks, so this one's may not be real."]}, "run_times": {"this_property": ["Our DFT code, r²SCAN single point with Bader charges (12 atoms, 500 k-points, spin-polarised): 35 s on 16 vCPUs (AMD EPYC)."]}}